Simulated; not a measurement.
{"series": "A free film of a compound in the phase monoclinic (P2₁/c) with (010) faces, 6 layers of cations thick, at its crystal's own lattice, with 1 × (O added as a peroxide) on each face of the cell", "what_changes": "the compound", "about": "These values are gathered from the members' own records, and the series may have further members that aren't given here. A pair of members is compared in the methods that have both. The methods disagree on it if two put it in opposite orders, each by more than any stated margin, and it's otherwise too close to tell if one is within that margin. Signs are counted likewise. A percentage is null where the mean size is within the margin. Agreement between methods doesn't show that they're right.", "quantities": [{"quantity": "the mean surface energy of its two faces, against free O2 at 0 K, in J/m²", "methods_and_checks": ["Single points, in VASP unless another code is named, on r²SCAN+rVV10 structures that the learned potential PET-MAD searched, at 0 K with static nuclei. One-shot HSE06 is HSE06's energy and levels on r²SCAN+rVV10's orbitals, without self-consistency. It hasn't been checked against measurements. A search with twice the effort, from another seed, found a lower form, by over 0.02 J/m², in 3 of 34 films with an ending or moved ions that keep their phase. The largest gain was 0.09 J/m², or 8% of their mean surface energy. The records give the forms so found, but a film with no such start may have missed as much."], "members": [{"member": "HfO2", "r²SCAN+rVV10": 1.695, "r²SCAN": 1.538, "PBEsol": 1.363, "LDA": 1.432, "one-shot HSE06": 1.515, "HSE06": 1.513}, {"member": "ZrO2", "r²SCAN+rVV10": 1.494, "r²SCAN": 1.349, "PBEsol": 1.191, "LDA": 1.26, "one-shot HSE06": 1.348, "HSE06": 1.341}, {"member": "Hf0.5Zr0.5O2", "r²SCAN+rVV10": 1.584, "r²SCAN": 1.433, "PBEsol": 1.27, "LDA": 1.339, "one-shot HSE06": 1.424, "HSE06": 1.419}], "agreement": {"margin": 0.02, "all methods": {"on_each_member's_sign": {"agree": 3, "disagree": 0}, "on_each_pair's_order": {"agree": 3, "disagree": 0}}, "r²SCAN against r²SCAN+rVV10": {"on_each_member's_sign": {"agree": 3, "disagree": 0}, "on_each_pair's_order": {"agree": 3, "disagree": 0}, "mean_difference": -0.151, "mean_absolute_difference_as_percent_of_the_mean_size": 9.5, "mean_absolute_difference_in_changes_between_members_as_percent_of_their_mean_size": 6.0}, "PBEsol against r²SCAN+rVV10": {"on_each_member's_sign": {"agree": 3, "disagree": 0}, "on_each_pair's_order": {"agree": 3, "disagree": 0}, "mean_difference": -0.316, "mean_absolute_difference_as_percent_of_the_mean_size": 19.9, "mean_absolute_difference_in_changes_between_members_as_percent_of_their_mean_size": 14.4}, "LDA against r²SCAN+rVV10": {"on_each_member's_sign": {"agree": 3, "disagree": 0}, "on_each_pair's_order": {"agree": 3, "disagree": 0}, "mean_difference": -0.247, "mean_absolute_difference_as_percent_of_the_mean_size": 15.5, "mean_absolute_difference_in_changes_between_members_as_percent_of_their_mean_size": 14.4}, "one-shot HSE06 against r²SCAN+rVV10": {"on_each_member's_sign": {"agree": 3, "disagree": 0}, "on_each_pair's_order": {"agree": 3, "disagree": 0}, "mean_difference": -0.162, "mean_absolute_difference_as_percent_of_the_mean_size": 10.2, "mean_absolute_difference_in_changes_between_members_as_percent_of_their_mean_size": 16.9}, "HSE06 against r²SCAN+rVV10": {"on_each_member's_sign": {"agree": 3, "disagree": 0}, "on_each_pair's_order": {"agree": 3, "disagree": 0}, "mean_difference": -0.167, "mean_absolute_difference_as_percent_of_the_mean_size": 10.5, "mean_absolute_difference_in_changes_between_members_as_percent_of_their_mean_size": 14.4}}}, {"quantity": "the film's energy over the compound's usual crystal, against free O2 at 0 K, in meV per cation", "methods_and_checks": ["Single points, in VASP unless another code is named, on r²SCAN+rVV10 structures that the learned potential PET-MAD searched, at 0 K with static nuclei. One-shot HSE06 is HSE06's energy and levels on r²SCAN+rVV10's orbitals, without self-consistency. It hasn't been checked against measurements. A search with twice the effort, from another seed, found a lower form, by over 0.02 J/m², in 3 of 34 films with an ending or moved ions that keep their phase. The largest gain was 0.09 J/m², or 8% of their mean surface energy. The records give the forms so found, but a film with no such start may have missed as much."], "members": [{"member": "HfO2", "r²SCAN+rVV10": 464.5, "r²SCAN": 421.6, "PBEsol": 373.7, "LDA": 392.6, "one-shot HSE06": 415.2, "HSE06": 414.6}, {"member": "ZrO2", "r²SCAN+rVV10": 416.4, "r²SCAN": 376.1, "PBEsol": 332.1, "LDA": 351.2, "one-shot HSE06": 375.7, "HSE06": 373.8}, {"member": "Hf0.5Zr0.5O2", "r²SCAN+rVV10": 437.6, "r²SCAN": 396.0, "PBEsol": 350.8, "LDA": 369.9, "one-shot HSE06": 393.4, "HSE06": 392.0}], "agreement": {"margin": 3.0, "all methods": {"on_each_member's_sign": {"agree": 3, "disagree": 0}, "on_each_pair's_order": {"agree": 3, "disagree": 0}}, "r²SCAN against r²SCAN+rVV10": {"on_each_member's_sign": {"agree": 3, "disagree": 0}, "on_each_pair's_order": {"agree": 3, "disagree": 0}, "mean_difference": -41.6, "mean_absolute_difference_as_percent_of_the_mean_size": 9.5, "mean_absolute_difference_in_changes_between_members_as_percent_of_their_mean_size": 5.4}, "PBEsol against r²SCAN+rVV10": {"on_each_member's_sign": {"agree": 3, "disagree": 0}, "on_each_pair's_order": {"agree": 3, "disagree": 0}, "mean_difference": -87.3, "mean_absolute_difference_as_percent_of_the_mean_size": 19.9, "mean_absolute_difference_in_changes_between_members_as_percent_of_their_mean_size": 13.5}, "LDA against r²SCAN+rVV10": {"on_each_member's_sign": {"agree": 3, "disagree": 0}, "on_each_pair's_order": {"agree": 3, "disagree": 0}, "mean_difference": -68.3, "mean_absolute_difference_as_percent_of_the_mean_size": 15.5, "mean_absolute_difference_in_changes_between_members_as_percent_of_their_mean_size": 13.9}, "one-shot HSE06 against r²SCAN+rVV10": {"on_each_member's_sign": {"agree": 3, "disagree": 0}, "on_each_pair's_order": {"agree": 3, "disagree": 0}, "mean_difference": -44.7, "mean_absolute_difference_as_percent_of_the_mean_size": 10.2, "mean_absolute_difference_in_changes_between_members_as_percent_of_their_mean_size": 17.9}, "HSE06 against r²SCAN+rVV10": {"on_each_member's_sign": {"agree": 3, "disagree": 0}, "on_each_pair's_order": {"agree": 3, "disagree": 0}, "mean_difference": -46.0, "mean_absolute_difference_as_percent_of_the_mean_size": 10.5, "mean_absolute_difference_in_changes_between_members_as_percent_of_their_mean_size": 15.2}}}, {"quantity": "the film's gap, in eV", "methods_and_checks": ["Single points, in VASP unless another code is named, on r²SCAN+rVV10 structures that the learned potential PET-MAD searched, at 0 K with static nuclei. One-shot HSE06 is HSE06's energy and levels on r²SCAN+rVV10's orbitals, without self-consistency. The crystals' ionisation energies in HSE06, one-shot or self-consistent, against 9 from photoemission on oxides and GaN: 7% off on average (our mark is 10%), and 3 are too large in size; the changes between them are 71% off (mark 50%), and 24 of 27 go the right way. This missed our marks. A search with twice the effort, from another seed, found a lower form, by over 0.02 J/m², in 3 of 34 films with an ending or moved ions that keep their phase. The largest gain was 0.09 J/m², or 8% of their mean surface energy. The records give the forms so found, but a film with no such start may have missed as much. One-shot gaps are wider than self-consistent ones by 10% in TiO2, 32% in CeO2, and within 5% of them in our other compounds that had both."], "members": [{"member": "HfO2", "r²SCAN+rVV10": 4.31, "one-shot HSE06": 5.7, "HSE06": 5.59}, {"member": "ZrO2", "r²SCAN+rVV10": 3.8, "one-shot HSE06": 5.16, "HSE06": 5.05}, {"member": "Hf0.5Zr0.5O2", "r²SCAN+rVV10": 3.95, "one-shot HSE06": 5.32, "HSE06": 5.21}], "agreement": {"margin": 0.05, "all methods": {"on_each_member's_sign": {"agree": 3, "disagree": 0}, "on_each_pair's_order": {"agree": 3, "disagree": 0}}, "one-shot HSE06 against r²SCAN+rVV10": {"on_each_member's_sign": {"agree": 3, "disagree": 0}, "on_each_pair's_order": {"agree": 3, "disagree": 0}, "mean_difference": 1.37, "mean_absolute_difference_as_percent_of_the_mean_size": 34.2, "mean_absolute_difference_in_changes_between_members_as_percent_of_their_mean_size": 5.9}, "HSE06 against r²SCAN+rVV10": {"on_each_member's_sign": {"agree": 3, "disagree": 0}, "on_each_pair's_order": {"agree": 3, "disagree": 0}, "mean_difference": 1.26, "mean_absolute_difference_as_percent_of_the_mean_size": 31.4, "mean_absolute_difference_in_changes_between_members_as_percent_of_their_mean_size": 5.9}}}, {"quantity": "the crystal's ionisation energy through the film's faces, as their mean, in eV", "methods_and_checks": ["Single points, in VASP unless another code is named, on r²SCAN+rVV10 structures that the learned potential PET-MAD searched, at 0 K with static nuclei. One-shot HSE06 is HSE06's energy and levels on r²SCAN+rVV10's orbitals, without self-consistency. The crystals' ionisation energies in HSE06, one-shot or self-consistent, against 9 from photoemission on oxides and GaN: 7% off on average (our mark is 10%), and 3 are too large in size; the changes between them are 71% off (mark 50%), and 24 of 27 go the right way. This missed our marks. A search with twice the effort, from another seed, found a lower form, by over 0.02 J/m², in 3 of 34 films with an ending or moved ions that keep their phase. The largest gain was 0.09 J/m², or 8% of their mean surface energy. The records give the forms so found, but a film with no such start may have missed as much. One-shot gaps are wider than self-consistent ones by 10% in TiO2, 32% in CeO2, and within 5% of them in our other compounds that had both."], "members": [{"member": "HfO2", "r²SCAN+rVV10": 8.16, "one-shot HSE06": 8.9, "HSE06": 8.94}, {"member": "ZrO2", "r²SCAN+rVV10": 8.1, "one-shot HSE06": 8.83, "HSE06": 8.85}, {"member": "Hf0.5Zr0.5O2", "r²SCAN+rVV10": 8.12, "one-shot HSE06": 8.85, "HSE06": 8.89}], "agreement": {"margin": 0.05, "all methods": {"on_each_member's_sign": {"agree": 3, "disagree": 0}, "on_each_pair's_order": {"agree": 1, "disagree": 0, "too_close_to_tell": 2}}, "one-shot HSE06 against r²SCAN+rVV10": {"on_each_member's_sign": {"agree": 3, "disagree": 0}, "on_each_pair's_order": {"agree": 1, "disagree": 0, "too_close_to_tell": 2}, "mean_difference": 0.733, "mean_absolute_difference_as_percent_of_the_mean_size": 9.0, "mean_absolute_difference_in_changes_between_members_as_percent_of_their_mean_size": null}, "HSE06 against r²SCAN+rVV10": {"on_each_member's_sign": {"agree": 3, "disagree": 0}, "on_each_pair's_order": {"agree": 1, "disagree": 0, "too_close_to_tell": 2}, "mean_difference": 0.767, "mean_absolute_difference_as_percent_of_the_mean_size": 9.4, "mean_absolute_difference_in_changes_between_members_as_percent_of_their_mean_size": null}}}, {"quantity": "the energy of the change from the bare film, against free O2 at 0 K, in eV for each (O added as a peroxide)", "methods_and_checks": ["Single points, in VASP unless another code is named, on r²SCAN+rVV10 structures that the learned potential PET-MAD searched, at 0 K with static nuclei. One-shot HSE06 is HSE06's energy and levels on r²SCAN+rVV10's orbitals, without self-consistency. It hasn't been checked against measurements. A search with twice the effort, from another seed, found a lower form, by over 0.02 J/m², in 3 of 34 films with an ending or moved ions that keep their phase. The largest gain was 0.09 J/m², or 8% of their mean surface energy. The records give the forms so found, but a film with no such start may have missed as much."], "members": [{"member": "HfO2", "r²SCAN+rVV10": -0.166, "r²SCAN": -0.041, "PBEsol": -0.189, "LDA": -0.494, "one-shot HSE06": 0.135, "HSE06": 0.134}, {"member": "ZrO2", "r²SCAN+rVV10": -0.181, "r²SCAN": -0.065, "PBEsol": -0.234, "LDA": -0.536, "one-shot HSE06": 0.088, "HSE06": 0.074}, {"member": "Hf0.5Zr0.5O2", "r²SCAN+rVV10": -0.173, "r²SCAN": -0.052, "PBEsol": -0.209, "LDA": -0.512, "one-shot HSE06": 0.113, "HSE06": 0.106}], "agreement": {"margin": 0.03, "all methods": {"on_each_member's_sign": {"agree": 0, "disagree": 3}, "on_each_pair's_order": {"agree": 0, "disagree": 0, "too_close_to_tell": 3}}, "r²SCAN against r²SCAN+rVV10": {"on_each_member's_sign": {"agree": 3, "disagree": 0}, "on_each_pair's_order": {"agree": 0, "disagree": 0, "too_close_to_tell": 3}, "mean_difference": 0.121, "mean_absolute_difference_as_percent_of_the_mean_size": 69.6, "mean_absolute_difference_in_changes_between_members_as_percent_of_their_mean_size": null}, "PBEsol against r²SCAN+rVV10": {"on_each_member's_sign": {"agree": 3, "disagree": 0}, "on_each_pair's_order": {"agree": 0, "disagree": 0, "too_close_to_tell": 3}, "mean_difference": -0.0373, "mean_absolute_difference_as_percent_of_the_mean_size": 21.5, "mean_absolute_difference_in_changes_between_members_as_percent_of_their_mean_size": null}, "LDA against r²SCAN+rVV10": {"on_each_member's_sign": {"agree": 3, "disagree": 0}, "on_each_pair's_order": {"agree": 0, "disagree": 0, "too_close_to_tell": 3}, "mean_difference": -0.341, "mean_absolute_difference_as_percent_of_the_mean_size": 196.5, "mean_absolute_difference_in_changes_between_members_as_percent_of_their_mean_size": null}, "one-shot HSE06 against r²SCAN+rVV10": {"on_each_member's_sign": {"agree": 0, "disagree": 3}, "on_each_pair's_order": {"agree": 0, "disagree": 0, "too_close_to_tell": 3}, "mean_difference": 0.285, "mean_absolute_difference_as_percent_of_the_mean_size": 164.6, "mean_absolute_difference_in_changes_between_members_as_percent_of_their_mean_size": null}, "HSE06 against r²SCAN+rVV10": {"on_each_member's_sign": {"agree": 0, "disagree": 3}, "on_each_pair's_order": {"agree": 0, "disagree": 0, "too_close_to_tell": 3}, "mean_difference": 0.278, "mean_absolute_difference_as_percent_of_the_mean_size": 160.4, "mean_absolute_difference_in_changes_between_members_as_percent_of_their_mean_size": null}}}, {"quantity": "the mean surface stress, in N/m", "methods_and_checks": ["Single points, in VASP unless another code is named, on r²SCAN+rVV10 structures that the learned potential PET-MAD searched, at 0 K with static nuclei. One-shot HSE06 is HSE06's energy and levels on r²SCAN+rVV10's orbitals, without self-consistency. It hasn't been checked against measurements. A search with twice the effort, from another seed, found a lower form, by over 0.02 J/m², in 3 of 34 films with an ending or moved ions that keep their phase. The largest gain was 0.09 J/m², or 8% of their mean surface energy. The records give the forms so found, but a film with no such start may have missed as much."], "members": [{"member": "HfO2", "r²SCAN+rVV10": 3.02}, {"member": "ZrO2", "r²SCAN+rVV10": 2.73}, {"member": "Hf0.5Zr0.5O2", "r²SCAN+rVV10": 2.85}]}]}